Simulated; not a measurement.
{"formula": "TiFe", "space_group": "Pm-3m", "property": "the elastic constants, and the bulk, shear and Young's moduli", "method": {"name": "small strains, starting from the crystal as relaxed in PBEsol", "program": "our DFT code", "run_in": "PBEsol", "as_run": ["Our DFT code strained the relaxed crystal, in PBEsol."], "in_general": "The cell is strained slightly along each independent direction, its atoms are relaxed, and the elastic constants are read from the stresses, in the ground state's own method and magnetic order. The moduli are Hill's means for a dense polycrystal at 0 K. They say how a perfect crystal gives at first, and nothing of when it yields or breaks. Our DFT code, VASP or ABINIT gives the forces and stresses, and our own scripts fit the constants to them. Outside our DFT code they also relax the atoms, and they correct VASP's stress for its cutoff."}, "notes": ["Our DFT code strained the relaxed crystal, in PBEsol."], "structure": {"cell": {"a": 2.916}, "sites": [["Ti", "1a", 0, 0, 0], ["Fe", "1b", 0.5, 0.5, 0.5]], "relaxed_in": "PBEsol", "starting_structure": "a measured one from the Crystallography Open Database"}, "values": {"bulk_modulus_in_GPa": 211, "shear_modulus_in_GPa": 103, "Young's_modulus_in_GPa": 266}, "notes_on_the_results": {"notes": ["Elastic constants in GPa (atoms relaxed under strains of about 2%): C₁₁ = 418, C₁₂ = 108, C₄₄ = 78.2.", "A polycrystal, by Hill's mean: bulk modulus 211 GPa, shear modulus 103 GPa, Young's modulus 266 GPa, Poisson's ratio 0.29."]}, "run_times": {"this_calculation": ["Our DFT code, PBEsol relaxation in a fixed cell for the elastic constants, 2 runs (2 atoms, 28×28×28 k-mesh, 1 step): 7 to 20 s each on 16 vCPUs (Intel Xeon)."]}}